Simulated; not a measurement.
{"formula": "MnNi2Pt", "space_group": "P4/mmm", "property": "magnetic ground state among collinear orders", "method": {"name": "r²SCAN", "program": "dft", "known_error": "On metals of V to Ni other than oxides and halides in our tests, it told rightly whether a magnet has a net moment or is an antiferromagnet in 82 of 96, made strong magnets' net moments 14% too large on average, and gave moments to 13 of 22 that have no magnetic order. Its competing phases and elements may have used any of our builds. Put on one zero, their energies agreed within 0.13 meV per atom in nine of ten, but about one magnetic run in fifty ended in another state."}, "notes": ["The moments are spins alone, and a site's is that within a sphere whose radius is about 0.4 of its atom's shortest bond.", "The values with spin–orbit coupling rest on a further run, with no atom moved and the spins started along c. All the others leave it out.", "Moments that are too large can reverse the polarisation's sign, as they do in iron.", "In our tests r²SCAN made most magnetic metals' net moments too large, a few by over half. A weak moment can be several times too large, and even a large one may not be real."], "caution": "Some of these results are doubtful; see the notes after them.", "values": {"magnetic_order": "ferromagnetic", "kind_of_order_is_decided_in_this_method": true, "net_moment_μB_per_formula_unit": 5.44, "magnetisation_T": 1.26, "site_moments_μB": {"Mn": 3.73, "Ni": 0.79, "Pt": 0.29}, "spin_polarisation_at_fermi_level_percent": -16, "with_spin_orbit": {"sizes_of_spin_moments_μB": {"Mn": 3.72, "Ni": 0.8, "Pt": 0.29}, "net_spin_moment_μB_per_formula_unit": 5.44}, "without_it_on_the_same_k_points": {"sizes_of_spin_moments_μB": {"Mn": 3.73, "Ni": 0.8, "Pt": 0.3}, "net_spin_moment_μB_per_formula_unit": 5.48}, "list_of_orders": [{"order": "parallel spins", "energy_meV_per_magnetic_atom": 0}, {"order": "spins opposed in half of the Mn–Mn pairs at 3.68 Å and none at 3.69 Å", "energy_meV_per_magnetic_atom": 47}, {"order": "spins opposed in all of the Mn–Mn pairs at 3.68 Å and none at 3.69 Å", "energy_meV_per_magnetic_atom": 74}, {"order": "spins opposed in none of the Mn–Mn pairs at 3.68 Å and all at 3.69 Å", "energy_meV_per_magnetic_atom": 75}]}, "structure": {"cell": {"a": 3.692, "c": 3.682}, "sites": [["Mn", "1a", 0, 0, 0], ["Ni", "2e", 0, 0.5, 0.5], ["Pt", "1c", 0.5, 0.5, 0]], "relaxed_in": "r²SCAN", "starting_structure": "a calculated one from the Open Quantum Materials Database"}, "ground_state": {"method": "r²SCAN", "program": "dft", "energy_above_hull_meV_per_atom": 22}, "notes_on_the_results": {"notes": ["By their coarse meshes of k-points, the list's energies can be several meV off.", "The polarisation is averaged over about 0.1 eV, and is negative since it favours the minority spin.", "This is the lowest state found from eight collinear starts. The list's distances and energies, per Mn or Ni atom, are from rougher runs with fewer k-points, on the structure relaxed from parallel spins. With the two compared states relaxed and with the full k-points, the best other state of short period (spins opposed in all of the pairs at 3.68 Å and none at 3.69 Å) lies 74 meV per Mn or Ni atom higher. An order that turns over less often, as with two layers up and two down, or unevenly, as with one spin in four, lies closer to parallel spins, at +47 meV per Mn or Ni atom in the rougher runs, but isn't counted as the best other state. The list leaves out further states, from +78 up."]}}